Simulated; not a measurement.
{"formula": "KTm2Cu3Se5", "space_group": "Cmcm", "property": "electric field gradients and quadrupole couplings", "method": {"name": "r²SCAN", "program": "our DFT code", "known_error": "In our tests on 74 crystals, 83 quadrupole couplings of various elements lay typically 10% from the measured ones, and within 25% four times in five, though small ones can be far off."}, "notes": ["The gradients are for atoms at rest. Vzz is the tensor's principal value of largest size. A coupling is the size of eQVzz/h, for the isotope's tabulated quadrupole moment Q (Stone, IAEA, INDC(NDS)-0833, 2021). A site's number counts its element's sites in the structure's order.", "Any hyperfine field from the 4f moments of Tm is left out.", "The remaining notes are on the crystal's structure and ground state.", "Tm is calculated as trivalent, with its 4f electrons held in the core, so their moment and levels are left out. Its PAW file is pslibrary's, regenerated with an added f projector that was set by agreement with VASP.", "Tm's empty 4f level may really lie below the conduction band, and narrow the gap.", "r²SCAN puts Cu's and Ag's filled d levels too high, so such a compound's gap is typically 0.6 to 1.1 eV too narrow, and can close."], "caution": "Some of these results are doubtful; see the notes after them.", "values": {"sites": {"K": {"Vzz_1e21_V_per_m2": 1.02, "asymmetry": 0.67, "isotope": "39K", "quadrupole_coupling_size_MHz": 1.48, "highest_NQR_line_MHz": 0.794}, "Tm": {"Vzz_1e21_V_per_m2": null}, "Cu1": {"Vzz_1e21_V_per_m2": -4.98, "asymmetry": 0.58, "Vzz_axis": "along a", "isotope": "63Cu", "quadrupole_coupling_size_MHz": 26.5, "highest_NQR_line_MHz": 14.0}, "Cu2": {"Vzz_1e21_V_per_m2": -1.37, "asymmetry": 0.63, "Vzz_axis": "along a", "isotope": "63Cu", "quadrupole_coupling_size_MHz": 7.31, "highest_NQR_line_MHz": 3.89}, "Se1": {"Vzz_1e21_V_per_m2": -8.67, "asymmetry": 0.95}, "Se2": {"Vzz_1e21_V_per_m2": -11.7, "asymmetry": 0.87}, "Se3": {"Vzz_1e21_V_per_m2": 19.2, "asymmetry": 0.4}}}, "structure": {"cell": {"a": 4.061, "b": 14.281, "c": 16.764}, "sites": [["K", "4c", 0, 0.0619, 0.25], ["Tm", "8f", 0, 0.1926, 0.5935], ["Cu", "4c", 0, 0.3408, 0.25], ["Cu", "8f", 0, 0.4168, 0.5288], ["Se", "4c", 0, 0.7497, 0.25], ["Se", "8f", 0, 0.166, 0.0711], ["Se", "8f", 0, 0.4397, 0.1193]], "relaxed_in": "r²SCAN", "starting_structure": "a calculated one from the Materials Project"}, "ground_state": {"method": "r²SCAN", "program": "our DFT code", "energy_above_hull_meV_per_atom": 6, "magnetic_order_without_4f_moments": "none"}, "notes_on_the_results": {"notes": ["In 10²¹ V/m², Vzz comes out as −8.43 (asymmetry 0.31) at Tm. That isn't given as a value, since the 4f electrons are frozen as a round shell, which leaves out their own gradient.", "By Löwdin's projections, Cu1's d orbitals hold 9.83 electrons, and dxy + dx²−y² − (dxz + dyz)/2 − dz² is 0.00, with z along the axis of Vzz; Cu2's d orbitals hold 9.82 electrons, and dxy + dx²−y² − (dxz + dyz)/2 − dz² is −0.01, with z along the axis of Vzz. These counts move charge from anions to cations, so they compare only between sites with like neighbours, and to about 0.03 electron. A positive imbalance makes Vzz more positive, but uneven p orbitals, which aren't counted, often outweigh it.", "Where the asymmetry is near 1, Vzz's sign and axis say little."]}, "run_times": {"this_property": ["Our DFT code, r²SCAN single point with electric field gradients (22 atoms, 96 k-points): 23 s on 16 vCPUs (AMD EPYC).", "Our DFT code, r²SCAN single point (22 atoms, 96 k-points): 34 s on 16 vCPUs (AMD EPYC).", "Together these used 15 vCPU-minutes."]}}